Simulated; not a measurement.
{"formula": "MnCr2Se4", "space_group": "C2/m", "property": "refractive index and optical absorption", "method": {"name": "r²SCAN by independent particles, moved to HSE06's gap, without excitons, local fields, phonons or spin–orbit coupling", "program": "dft", "known_error": "We have no test on magnets, and in our tests on 54 other crystals with direct gaps over 1.2 eV, it missed the refractive index measured below the gap by 3% on average."}, "notes": ["In a magnet one shift for all transitions is crude, and those within an ion's own shell, which colour many such crystals, are missing.", "HSE06 can open a false gap in a magnetic chalcogenide, pnictide or intermetallic compound of V, Cr, Fe, Co or Ni that is really a metal, or make a real gap far too wide: in one of our tests three times the measured one.", "The onsets share the error of HSE06's gap. In our tests on 44 magnetic insulators of 3d metals, HSE06 missed the measured gap, mostly an edge of absorption, by 0.7 eV on average, and was usually too wide.", "The remaining notes are on the crystal's structure and ground state.", "A real form can lie above another if it is made at high pressure or temperature. DFT can also misrank two forms, as r²SCAN puts rutile above anatase, and hcp Co above bcc.", "r²SCAN can choose the wrong magnetic order, or give one to a crystal that really has none."], "caution": "The crystal's structure or ground state is in some doubt; see the notes after the results.", "values": {"refractive_index_at_long_wavelengths": 3.26, "electronic_permittivity": 10.6, "refractive_index_at_589_nm": 4.21, "refractive_index_at_589_nm_by_polarisation": {"at 15° from a": 3.8, "at 12° from c": 4.35, "along b": 4.46}, "birefringence_at_long_wavelengths": 0.174, "birefringence_at_589_nm": 0.66, "abbe_number": null, "onset_of_direct_absorption_at_1_per_μm_eV": 1.71, "onset_above_band_gap_eV": 0.41, "onset_of_direct_absorption_at_10_per_μm_eV": 1.88, "direct_absorption_at_589_nm_per_μm": 17, "efficiency_of_an_ideal_solar_cell_0.5_μm_thick_by_direct_absorption_percent": 22.9}, "structure": {"cell": {"a": 13.662, "b": 3.695, "c": 6.318, "beta": 117.29}, "sites": [["Mn", "2a", 0, 0, 0], ["Cr", "4i", 0.2552, 0, 0.271], ["Se", "4i", 0.1285, 0, 0.462], ["Se", "4i", 0.3618, 0, 0.0253]], "relaxed_in": "r²SCAN", "starting_structure": "a calculated one from the Materials Project"}, "ground_state": {"method": "r²SCAN", "program": "dft", "energy_above_hull_meV_per_atom": 27, "magnetic_order": "antiferromagnetic"}, "notes_on_the_results": {"notes": ["Every transition is moved up by 0.63 eV, which makes the least direct gap 1.30 eV, as in HSE06. That is also its band gap, to within 0.02 eV.", "The transition across r²SCAN's least direct gap is forbidden or nearly so: its Kane energy 2|p|²/m is under 0.01 eV. The first transition at that point whose mean Kane energy is 1 eV or more lies 0.82 eV higher.", "Direct absorption that is under 1 per μm, but can still matter in a thick piece, begins at the least direct gap of 1.30 eV.", "Some polarisation reaches 1 per μm at 1.62 eV, and at 1.78 eV all of them do, a spread of 0.16 eV.", "Up to 8 eV, the mean ε₂, smoothed, has peaks of 11 at 2.6 eV and 12 at 4.3 eV.", "Light of 589 nm lies above the direct gap, so the index there is the real part of a complex one, which we haven't tested and which can change fast with the wavelength. The mean index doesn't rise from 656 nm to 486, where it is 4.31 and 3.83, so it has no Abbe number.", "Sunlight (AM1.5G) offers 35.9 mA/cm² above the band gap of 1.30 eV, of which a film 500 nm thick on a mirror, with no reflection at its front, absorbs 25.2. With only the radiative loss of a perfect absorber with that gap, a film's efficiency would be 22.9%.", "The remaining notes are on the crystal's structure and ground state.", "The crystal lies 27 meV per atom above another structure of this formula, one built by analogy with a form of MnCr₂S₄, in space group Fd-3m.", "A non-collinear magnetic order, of which none was calculated, is likely to be lower.", "Against the structure on which the magnetic orders were first compared, the lowest one's relaxation strains the crystal by up to 1.5% and shifts atoms by up to 0.05 Å.", "Without a U, the gap in r²SCAN of a compound with moments on an open d shell can be several times too narrow."]}, "run_times": {"this_property": ["HSE06 single point with band energies (14 atoms, 36 k-points, bands at 4 k-points, spin-polarised): 4.1 min on 16 vCPUs (AMD EPYC).", "r²SCAN single point with independent-particle optics, 2 runs (14 atoms, 180 k-points, spin-polarised): 19 s (1 k-point for the optics, 50 empty bands) and 16 min (85 empty bands) on 16 vCPUs (AMD EPYC).", "Together these used 5.4 vCPU-hours."]}}